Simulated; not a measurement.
{"series": "Knocking Mo, kicked with any ligands of its own, off a monolayer of MoS₂, along the normal, after a modification (4 in the cell, or 2.9 per nm²)", "what_changes": "the modifier, and with it the site", "about": "These values are gathered from the members' own records, and the series may have further members that aren't given here. A pair of members is compared in the methods that have both. The methods disagree on it if two put it in opposite orders, each by more than any stated margin, and it's otherwise too close to tell if one is within that margin. Signs are counted likewise. A percentage is null where the mean size is within the margin. Agreement between methods doesn't show that they're right.", "quantities": [{"quantity": "the least kick that takes it off, in eV", "methods_and_checks": ["Molecular dynamics in r²SCAN in VASP, on few k-points, with each threshold found to within 3%. Where surfaces are compared, each has one site, chosen for its few bonds to the host, and beside a foreign atom if any is. It needn't be the easiest site. A group's atoms all get the same velocity, and the threshold for a recoil of just one of them could be quite different. A sample was searched again in other functionals. Three thresholds in r²SCAN were checked against electron-beam damage. A threshold's largest part is the energy to free an atom, which was checked by 24 elements' cohesive energies, without zero-point or spin–orbit terms. In r²SCAN those are a mean of 0.36 eV (6%) off, and the differences between elements 0.51 eV (25%), of which 94% have the right sign. The three thresholds meet the marks that were set beforehand, and those differences miss theirs, of 20%. Neither check has a surface of this sort, so it's unchecked."], "members": [{"member": "S replaced by 2 O: MoO from atom 42, with 4 bonds to O and S", "note": "MoO₃S leaves. Its own record lists doubts.", "r²SCAN": 8.96}, {"member": "S replaced by Cl: Mo from atom 17, with 6 bonds to Cl and S", "note": "MoCl₂S leaves.", "r²SCAN": 11.9}, {"member": "S replaced by F: Mo from atom 21, with 6 bonds to F and S", "note": "MoF₂ leaves. It probably has to squeeze past another atom. Its own record lists doubts.", "r²SCAN": 9.27}, {"member": "S replaced by O: Mo from atom 29, with 6 bonds to O and S", "note": "It probably has to squeeze past another atom.", "r²SCAN": 19.3}, {"member": "added Cl: MoCl₃ from atom 31, with 2 bonds to S", "note": "MoCl₃S leaves.", "r²SCAN": 1.51}, {"member": "added F: MoF₃S from atom 27, with 1 bond to S", "r²SCAN": 2.24}, {"member": "added H: Mo from atom 29, with 7 bonds to H and S", "note": "It probably has to squeeze past another atom.", "r²SCAN": 17.6}]}, {"quantity": "the frozen removal energy, in eV", "methods_and_checks": ["In VASP, on few k-points. The energy to take the kicked atoms far away with every atom frozen, theirs and the slab's, as single points on the r²SCAN structure. The slab and the free atoms are each neutral, and each the lowest that a few starting spins led to. The other methods start from r²SCAN's electronic states, and only rVV10 has long-range dispersion. Nothing relaxes, so it's more than a desorption energy. It can't be measured."], "members": [{"member": "S replaced by 2 O: MoO from atom 42, with 4 bonds to O and S", "note": "Its own record lists doubts.", "r²SCAN": 9.83, "r²SCAN+rVV10": 10.15, "PBEsol": 10.26, "RPBE": 8.43, "HSE06": 9.88}, {"member": "S replaced by Cl: Mo from atom 17, with 6 bonds to Cl and S", "r²SCAN": 8.93, "r²SCAN+rVV10": 9.27, "PBEsol": 10.55, "RPBE": 8.49, "HSE06": 8.93}, {"member": "S replaced by F: Mo from atom 21, with 6 bonds to F and S", "note": "Its own record lists doubts.", "r²SCAN": 9.16, "r²SCAN+rVV10": 9.5, "PBEsol": 10.66, "RPBE": 8.42, "HSE06": 8.96}, {"member": "S replaced by O: Mo from atom 29, with 6 bonds to O and S", "r²SCAN": 13.93, "r²SCAN+rVV10": 14.26, "PBEsol": 15.38, "RPBE": 13.14, "HSE06": 14.1}, {"member": "added Cl: MoCl₃ from atom 31, with 2 bonds to S", "r²SCAN": 3.62, "r²SCAN+rVV10": 4.03, "PBEsol": 4.13, "RPBE": 2.86, "HSE06": 3.27}, {"member": "added F: MoF₃S from atom 27, with 1 bond to S", "r²SCAN": 2.02, "r²SCAN+rVV10": 2.37, "PBEsol": 2.28, "RPBE": 1.44, "HSE06": 1.57}, {"member": "added H: Mo from atom 29, with 7 bonds to H and S", "r²SCAN": 11.3, "r²SCAN+rVV10": 11.63, "PBEsol": 12.91, "RPBE": 10.82, "HSE06": 11.29}], "agreement": {"margin": 0.1, "all methods": {"on_each_member's_sign": {"agree": 7, "disagree": 0}, "on_each_pair's_order": {"agree": 18, "disagree": 2, "too_close_to_tell": 1}}, "r²SCAN+rVV10 against r²SCAN": {"on_each_member's_sign": {"agree": 7, "disagree": 0}, "on_each_pair's_order": {"agree": 21, "disagree": 0}, "mean_difference": 0.346, "mean_absolute_difference_as_percent_of_the_mean_size": 4.1, "mean_absolute_difference_in_changes_between_members_as_percent_of_their_mean_size": 0.6}, "PBEsol against r²SCAN": {"on_each_member's_sign": {"agree": 7, "disagree": 0}, "on_each_pair's_order": {"agree": 19, "disagree": 2}, "mean_difference": 1.05, "mean_absolute_difference_as_percent_of_the_mean_size": 12.6, "mean_absolute_difference_in_changes_between_members_as_percent_of_their_mean_size": 14.3}, "RPBE against r²SCAN": {"on_each_member's_sign": {"agree": 7, "disagree": 0}, "on_each_pair's_order": {"agree": 18, "disagree": 0, "too_close_to_tell": 3}, "mean_difference": -0.741, "mean_absolute_difference_as_percent_of_the_mean_size": 8.8, "mean_absolute_difference_in_changes_between_members_as_percent_of_their_mean_size": 7.1}, "HSE06 against r²SCAN": {"on_each_member's_sign": {"agree": 7, "disagree": 0}, "on_each_pair's_order": {"agree": 20, "disagree": 0, "too_close_to_tell": 1}, "mean_difference": -0.113, "mean_absolute_difference_as_percent_of_the_mean_size": 2.1, "mean_absolute_difference_in_changes_between_members_as_percent_of_their_mean_size": 5.5}}}]}